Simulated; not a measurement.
{"formula": "LaIr2GeP", "space_group": "P4/nmm", "property": "Bader charges", "method": {"name": "r²SCAN, with Bader's analysis of the density", "program": "our DFT code", "known_error": "In our tests on over 100 crystals, our DFT code's and VASP's mean charges of an element differed by 0.01 e in the median, and by about 0.3 e at most, in perchlorates, where our DFT code's match a calculation with all the electrons."}, "notes": ["Sites are numbered by element in the order of the structure's list, and are given only where an element's atoms differ by 0.05 e or more.", "A Bader charge is not an oxidation state: in a salt it's usually smaller, and in an alloy it also counts how the atoms share the space.", "Our own script averages the atoms' charges, and gives any maximum of the density on a bond between two like atoms of a non-metal or metalloid to those atoms.", "Electrons between the atoms, as in an electride, count as an atom's unless the density has a maximum there.", "The values leave out spin–orbit coupling."], "structure": {"origin_choice": 2, "cell": {"a": 4.175, "c": 10.124}, "sites": [["La", "2c", 0.25, 0.25, 0.2509], ["Ir", "2a", 0.75, 0.25, 0], ["Ir", "2c", 0.25, 0.25, 0.639], ["Ge", "2b", 0.75, 0.25, 0.5], ["P", "2c", 0.25, 0.25, 0.8677]], "relaxed_in": "r²SCAN", "starting_structure": "a calculated one from the Open Quantum Materials Database"}, "values": {"mean_charges_e": {"La": 1.6, "Ir": -0.82, "Ge": 0.26, "P": -0.23}, "charges_of_unlike_sites_e": {"Ir1": -0.46, "Ir2": -1.18}, "mean_basin_volumes_Å3": {"La": 19.2, "Ir": 20.0, "Ge": 14.4, "P": 14.6}}, "ground_state": {"method": "r²SCAN", "program": "our DFT code", "energy_above_hull_meV_per_atom": 35, "magnetic_order": "none"}, "run_times": {"this_property": ["Our DFT code, r²SCAN single point with Bader charges (10 atoms, 486 k-points): 37 s on 4 vCPUs (AMD EPYC)."]}}